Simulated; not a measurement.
{"formula": "Zr2Rh3Ir3", "space_group": "Pmmm", "property": "Bader charges", "method": {"name": "r²SCAN, with Bader's analysis of the density", "program": "our DFT code", "known_error": "In our tests on over 100 crystals, our DFT code's and VASP's mean charges of an element differed by 0.01 e in the median, and by about 0.3 e at most, in perchlorates, where our DFT code's match a calculation with all the electrons."}, "notes": ["Sites are numbered by element in the order of the structure's list, and are given only where an element's atoms differ by 0.05 e or more.", "A Bader charge is not an oxidation state: in a salt it's usually smaller, and in an alloy it also counts how the atoms share the space.", "Our own script averages the atoms' charges, and gives any maximum of the density on a bond between two like atoms of a non-metal or metalloid to those atoms.", "Electrons between the atoms, as in an electride, count as an atom's unless the density has a maximum there.", "The values leave out spin–orbit coupling."], "values": {"mean_charges_e": {"Zr": 1.81, "Rh": -0.45, "Ir": -0.76}, "charges_of_unlike_sites_e": {"Rh1": -0.48, "Rh2": -0.43, "Ir1": -0.71, "Ir2": -0.85, "Ir3": -0.72}, "mean_basin_volumes_Å3": {"Zr": 11.3, "Rh": 15.6, "Ir": 17.8}}, "structure": {"cell": {"a": 3.938, "b": 3.938, "c": 7.901}, "sites": [["Zr", "2q", 0, 0, 0.249], ["Rh", "1b", 0.5, 0, 0], ["Rh", "2t", 0.5, 0.5, 0.25], ["Ir", "1d", 0.5, 0, 0.5], ["Ir", "1e", 0, 0.5, 0], ["Ir", "1g", 0, 0.5, 0.5]], "relaxed_in": "r²SCAN", "starting_structure": "a calculated one from the Alexandria database"}, "ground_state": {"method": "r²SCAN", "program": "our DFT code", "energy_above_hull_meV_per_atom": 0, "magnetic_order": "none"}, "run_times": {"this_property": ["Our DFT code, r²SCAN single point with Bader charges (8 atoms, 700 k-points): 79 s on 4 vCPUs (Intel Xeon)."]}}